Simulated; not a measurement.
{"step": "Al(C2H5)2F* → Al(C2H5)F* + C2H5*", "face": "RuAl(110)", "about": "Part of a network of reactions for the thermal atomic layer deposition of RuAl on itself. The slab was cut from the crystal at rev-vdW-DF2's lattice (a = 2.993 Å), and is 6.3 Å thick, with its lowest 50% of atoms held and Al and Ru outermost. In rev-vdW-DF2 its surface energy is 42% above that of the lowest face that was tried, (100), at chemical potentials midway between those of the film's equilibria with its two neighbouring solids. In rev-vdW-DF2's tests of this slab with Cl, CO and an adatom, a finer k-mesh than the energies' moved an energy of adsorption by up to 0.007 eV (0.4%), a wider cell (where the site was the same) by 0.01 eV (0.6%), and more held layers by 0.05 eV (2.7%), where the percentages are of those energies' mean size. The clean slab has no moment in rev-vdW-DF2, but r²SCAN+rVV10 has a magnetic state that is 1 meV an atom lower, which isn't used.", "method": "Plane-wave PAW DFT in our DFT code. rev-vdW-DF2 made the structures and vibrations, from starts that learned potentials proposed, and r²SCAN+rVV10, optB88-vdW and RPBE are single points on those structures. optB88-vdW is close kin to rev-vdW-DF2, so their agreement shows little, and RPBE has no dispersion, so it binds large fragments too weakly. A star marks what is adsorbed. Each fragment is alone in its cell on a clean face, where a film that grows is crowded and rough. Energies are electronic, with no zero-point energy unless they say so. The slab is Al32Ru32, with its lowest 32 atoms held, in a cell of 1.01 nm² by 25 Å, with a dipole correction. Its k-mesh is 2×2 shifted for structures and 3×3 for energies, which are extrapolated from a Gaussian smearing of 0.2 eV. Each energy had a search for lower electronic states. rev-vdW-DF2's also tested for a magnet, and the other methods have spin only where it found one. Wavenumbers are with the slab held still, so by the reduced mass the stretch of a bond to one of its atoms is too low, by up to about half where that atom is much the lighter. Reactants and products are each at their lowest found, and apart, from runs that aren't among those timed here. Free molecules and solids were relaxed in rev-vdW-DF2 too, in cells and meshes of their own, and each method has one cutoff for them and the slab. Atoms count as bonded within 1.22 times the sum of their covalent radii plus 0.1 Å, and hollows of different stacking aren't told apart.", "search": "The learned potential PET-MAD began 18 scans and 40 guesses with the bonds half made, and refined the lowest, which it also tried at 24 other places. Another learned potential climbed from 32 copies of the lowest tops. DFT tried 2 of the lowest paths, and a lower one may exist. Moves between sites and conformers are taken to be faster than the step. One calculator jumped between all these structures, which is the likely cause of any warning on its trajectory's energy.", "known_errors": ["Against 15 barriers of small molecules on Ru, Rh, Ir and NiAl, derived from measurements (three are those of functionals that match molecular beams, one of them RPBE), the mean absolute error was 0.41 eV (46% of the mean size) in rev-vdW-DF2, 0.50 (55%) in r²SCAN+rVV10, 0.35 (39%) in optB88-vdW and 0.16 (18%) in RPBE. On average rev-vdW-DF2 put the 7 from the gas 0.56 eV (77%) too low, the 5 splittings on the surface 0.29 eV (31%) too low and the 3 recombinations 0.28 eV (22%) too high. In rev-vdW-DF2, 29 differences between them of over 0.2 eV (0.87 on average) were 58% off, and 86% had the right sign. So rev-vdW-DF2 missed our pass mark (0.2 eV and 25%, with differences under 50% off and 85% right in sign). RPBE met it. Trends between faces are barely tested. No measured case had a halogen, a precursor or a large ligand, or was on Mo or a silicide.", "In all 26 whole reactions that were checked against tabulated enthalpies (of metal halides, carbonyls and RuO₄), all four methods put the way from the gaseous precursor to the film too far uphill, by a mean 1.6 to 1.9 eV a molecule (47% to 57% of the mean size). Their spread doesn't show this error, and how it's shared among the steps is unknown.", "A random 162 steps were searched again on PET-MAD alone, about three times as hard and from another seed. In rev-vdW-DF2 its top was over 0.1 eV lower (about 14% of a typical barrier) in 24, and that much higher in 11. Only 10 of the lower ones were converged saddles that lead to the products, and those were at most 0.5 eV lower.", "As a test of the program alone, VASP made r²SCAN+rVV10 single points on the same structures for 1099 steps of smaller fragments without spin. Its barriers differed from our DFT code's by a mean 0.004 eV (0.6% of their mean size), and by at most 0.03."], "outcome": "The top is a saddle that was converged on DFT's forces, with a negative curvature along its mode. DFT relaxations from its two sides gave the structures before and after it. Those could stop at 0.05 eV/Å, so either may be a shelf and no true minimum.", "top_above_the_reactants_eV": {"rev-vdW-DF2": 0.07, "r²SCAN+rVV10": 0.11, "optB88-vdW": 0.05, "RPBE": 0.01, "range": "0.10 eV, of values near zero (0.06 eV without RPBE)"}, "top_above_the_free_molecule_eV": {"rev-vdW-DF2": -1.97, "r²SCAN+rVV10": -2.25, "optB88-vdW": -1.96, "RPBE": -0.63, "range": "1.62 eV, 95% of their mean size (0.29 eV without RPBE)", "signs": "agree"}, "reaction_energy_eV": {"rev-vdW-DF2": -0.32, "r²SCAN+rVV10": -0.49, "optB88-vdW": -0.13, "RPBE": -0.23, "range": "0.36 eV, 123% of their mean size (0.36 eV without RPBE)", "signs": "agree"}, "rates": {"about": "By transition-state theory, at kT/h over the highest in free energy of the top and the two sides, with no tunnelling, diffusion or count of equivalent paths. Where two fragments meet, a constant is per site, and is to be multiplied by both coverages. The adsorbate's atoms vibrate harmonically on a rigid slab, with imaginary modes and those under 50 cm⁻¹ raised to that, which understates the entropy of what is loosely bound.", "°C": [200, 300, 400], "forward": {"rev-vdW-DF2_zero_point_change_to_the_top_eV": -0.01, "rev-vdW-DF2_prefactor_over_the_top_at_300_°C_per_s": "4.6e+12", "log10_rate_constant_per_s": {"rev-vdW-DF2": [12.0, 12.1, 12.2], "r²SCAN+rVV10": [11.6, 11.8, 12.0], "optB88-vdW": [12.2, 12.3, 12.4], "RPBE": [12.6, 12.7, 12.7], "range": [1.0, 0.9, 0.7], "range_without_RPBE": [0.6, 0.5, 0.4]}}, "backward": {"rev-vdW-DF2_zero_point_change_to_the_top_eV": 0.05, "rev-vdW-DF2_prefactor_over_the_top_at_300_°C_per_s": "5.5e+12", "log10_rate_constant_per_s": {"rev-vdW-DF2": [8.1, 8.9, 9.5], "r²SCAN+rVV10": [5.9, 7.1, 8.0], "optB88-vdW": [10.2, 10.7, 11.0], "RPBE": [9.7, 10.2, 10.6], "range": [4.3, 3.6, 3.0], "range_without_RPBE": [4.3, 3.6, 3.0]}}, "from_the_gas": {"about": "Of an ideal gas that is trapped at every collision, and then either leaves or takes this step, on 15 sites a nm².", "collisions_per_site_and_s_at_10_Pa": [7900.0, 7200.0, 6600.0], "log10_chance_per_collision": {"rev-vdW-DF2": [0.0, 0.0, 0.0], "r²SCAN+rVV10": [0.0, 0.0, 0.0], "optB88-vdW": [0.0, 0.0, 0.0], "RPBE": [-0.3, -1.0, -1.7], "range": [0.3, 1.0, 1.7], "range_without_RPBE": [0.0, 0.0, 0.0]}}}, "in_rev-vdW-DF2": {"apart": {"Al(C2H5)2F*": "Al to 2 Al and 2 Ru; C to 1 Ru; H to 1 Ru; F to 1 Al", "Al(C2H5)F*": "Al to 2 Al and 2 Ru; C to 1 Ru", "C2H5*": "C to 1 Al and 2 Ru; H to 1 Ru (×2); C to 1 Ru"}, "along_the_path": {"before": {"eV_against_the_top_on_the_structures_mesh": -0.03, "parting_Al1–C2_Å": 2.19, "bonded": "Al to 2 Al and 2 Ru; C to 1 Ru; F to 1 Al"}, "top": {"eV_against_the_top_on_the_structures_mesh": 0.0, "parting_Al1–C2_Å": 2.44, "bonded": "Al to 2 Al and 2 Ru; C to 1 Ru; F to 1 Al"}, "after": {"eV_against_the_top_on_the_structures_mesh": -0.18, "parting_Al1–C2_Å": 3.12, "bonded": "Al to 2 Al and 2 Ru; C to 2 Ru; H to 1 Ru; F to 1 Al"}}, "at_the_top": {"bonds_to_the_slab_Å": {"Al1–Ru(s)": [2.5, 2.59], "Al1–Al(s)": [2.72, 3.07], "C2–Ru(s)": [2.26], "F16–Al(s)": [1.97]}, "own_bonds_Å": {"Al1–C2": 2.44, "C2–C5": 1.54, "Al1–C9": 1.98, "C9–C12": 1.53, "Al1–F16": 1.83}, "bader_charge_e": 0.04, "bader_charges_e": {"Al1": 2.09, "C2": -0.35, "C5": 0.02, "C9": -0.65, "C12": 0.03, "F16": -0.95}, "work_function_eV": {"clean": 4.91, "with_it": 4.64}, "d_band_centre_of_the_bonded_atoms_when_clean_eV": -0.83, "largest_move_of_a_slab_atom_Å": 0.2, "wavenumbers_cm-1": "107i 54 66 87 103 117 138 163 180 190 202 229 237 273 287 376 485 550 585 607 876 899 935 945 968 992 1147 1162 1176 1211 1362 1364 1376 1392 1420 1433 1436 1449 2643 2829 2904 2910 2916 2948 2953 2967 2980 2999", "structure_Å": "Al1 0.00 0.00 2.04; C2 1.14 2.15 2.25; H3 2.03 2.81 2.08; H4 1.60 1.39 2.93; C5 0.11 2.97 3.04; H6 0.49 3.21 4.05; H7 -0.86 2.47 3.16; H8 -0.10 3.93 2.54; C9 -0.95 -0.18 3.76; H10 -0.79 -1.23 4.06; H11 -0.40 0.42 4.51; C12 -2.45 0.14 3.80; H13 -2.67 1.17 3.45; H14 -3.02 -0.54 3.15; H15 -2.86 0.05 4.82; F16 1.50 -1.05 2.10; Al(s) -1.85 1.33 -0.01; Al(s) 1.61 -1.09 0.13; Ru(s) 0.72 1.45 0.14; Ru(s) -1.04 -1.14 -0.05"}}, "notes": ["No barrier was sought between the gas and its adsorbed state."], "run_times": ["a search for a fragment's poses with the learned potential PET-MAD (80 atoms): 489 s on 16 vCPUs (Intel Xeon).", "a search for a step's saddles with the learned potential PET-MAD (80 atoms): 930 s on 16 vCPUs (Intel Xeon).", "rev-vdW-DF2 search for a saddle and its ends in our DFT code, with the learned potential PET-MAD choosing the steps (80 atoms): 381 s on 16 vCPUs (Intel Xeon).", "rev-vdW-DF2 relaxation of a slab in our DFT code (64 atoms): 22 s on 16 vCPUs (AMD EPYC).", "rev-vdW-DF2 single point on a slab in our DFT code, with a search for lower electronic states, 3 runs (64 to 80 atoms): 15 to 615 s each on 16 vCPUs (AMD EPYC, Intel Xeon).", "r²SCAN+rVV10 single point on a slab in our DFT code, with a search for lower electronic states, 2 runs (64 to 80 atoms): 113 to 202 s each on 16 vCPUs (AMD EPYC, Intel Xeon).", "optB88-vdW single point on a slab in our DFT code, with a search for lower electronic states, 2 runs (64 to 80 atoms): 29 to 37 s each on 16 vCPUs (AMD EPYC).", "RPBE single point on a slab in our DFT code, with a search for lower electronic states, 2 runs (64 to 80 atoms): 24 to 39 s each on 16 vCPUs (AMD EPYC).", "searches for saddles and their ends with a learned potential, and not DFT (80 atoms): 33 s on one shared H100.", "rev-vdW-DF2 force constants of an adsorbate by finite differences in our DFT code, 3 runs (80 atoms): 331 to 888 s each on 16 vCPUs (AMD EPYC, Intel Xeon)."]}